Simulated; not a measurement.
{"formula": "Sr6Fe5O15", "space_group": "P1", "property": "surface energy and band edges", "of": {"face": "(1 0 1)", "terminations": ["Sr, with O at 0.16 Å beneath it as cut", "Sr, with FeO2 at 0.17 Å, O at 0.38 Å, O at 1.06 Å, FeO2 at 1.23 Å, Sr at 1.40 Å and Sr at 1.65 Å beneath it as cut"]}, "method": {"name": "r²SCAN+U (U = 2.5 eV on Fe) on a slab", "program": "dft"}, "notes": ["The slab's two sides differ, so its energy and stress are their means, and any pair of numbers is in the order of the terminations.", "With a U, the d or f electrons at a face may have several states, and no other was sought.", "The slab is bare and stoichiometric. A learned potential (PET-OMat) chose its cut.", "The remaining notes are on the crystal's structure and ground state.", "In our tests on oxides, the gap in r²SCAN with a U missed measured ones by 0.5 eV on average, and was about as often too wide as too narrow.", "r²SCAN+U can choose the wrong magnetic order, or give one to a crystal that really has none.", "With a U, an order of the d orbitals can distort a crystal far more than it really does."], "caution": "Some of these results are doubtful; see the notes after them.", "values": {"mean_surface_energy_J_per_m2": null, "ionisation_energy_eV": null, "electron_affinity_eV": null}, "structure": {"cell": {"a": 7.008, "b": 7.026, "c": 7.058, "alpha": 87.22, "beta": 86.62, "gamma": 87.08}, "sites": [["Sr", "1a", 0, 0, 0], ["Sr", "1a", 0.1242, 0.5338, 0.8096], ["Sr", "1a", 0.2847, 0.3547, 0.3556], ["Sr", "1a", 0.4597, 0.8497, 0.1742], ["Sr", "1a", 0.6401, 0.7094, 0.6351], ["Sr", "1a", 0.8247, 0.1796, 0.4984], ["Fe", "1a", 0.0437, 0.7521, 0.4067], ["Fe", "1a", 0.2386, 0.9519, 0.5923], ["Fe", "1a", 0.4385, 0.1537, 0.7956], ["Fe", "1a", 0.6428, 0.361, 0.9936], ["Fe", "1a", 0.8445, 0.5603, 0.1982], ["O", "1a", 0.1006, 0.6398, 0.1453], ["O", "1a", 0.1438, 0.0167, 0.3359], ["O", "1a", 0.183, 0.203, 0.7189], ["O", "1a", 0.3071, 0.6959, 0.4956], ["O", "1a", 0.3599, 0.8974, 0.8477], ["O", "1a", 0.3915, 0.2174, 0.0446], ["O", "1a", 0.4941, 0.0746, 0.5397], ["O", "1a", 0.4961, 0.4011, 0.7439], ["O", "1a", 0.5924, 0.4904, 0.2489], ["O", "1a", 0.6911, 0.1109, 0.8583], ["O", "1a", 0.7659, 0.6006, 0.9295], ["O", "1a", 0.789, 0.8125, 0.2848], ["O", "1a", 0.8932, 0.3068, 0.1333], ["O", "1a", 0.9439, 0.5016, 0.4873], ["O", "1a", 0.9796, 0.8632, 0.6603]], "relaxed_in": "r²SCAN+U (U = 2.5 eV on Fe)", "starting_structure": "a guess, made by putting other elements into another crystal's structure, and relaxing or resizing it with learned potentials", "slab": {"atoms": 104, "thickness_A": 20.4, "surface_cell": {"a": 7.03, "b": 9.65, "gamma": 89.9}}}, "ground_state": {"method": "r²SCAN+U", "program": "dft", "energy_above_hull_meV_per_atom": 94, "magnetic_order": "ferrimagnetic", "kind_of_order_is_decided_in_this_method": false}, "notes_on_the_results": {"notes": ["Those differ slightly, which adds to the error of any difference between the runs, and can by itself fail a check.", "As cut, the slab has an electric field inside, from a polar cut or from charge that passes between its sides, and it wasn't relaxed. Another termination of this face needn't have one. Such a field tilts a slab's levels, and makes its energy depend on its thickness. So its figures are unreliable, and none is given as a value.", "The cut breaks 16.2 Sr–O (2.48 to 3.14 Å) and 8.9 Fe–O (1.87 to 2.07 Å) bonds per nm², besides 4.4 Sr–O (3.18 to 3.24 Å) contacts, for the two new faces together.", "The remaining notes are on the crystal's structure and ground state.", "The crystal's relaxation began in space group R32 with 26 atoms in the primitive cell, and didn't keep that symmetry.", "The magnetic order is undecided, since the states that were compared may fill their orbitals differently."], "on_the_method": {"known_error": "None applies, since it gives no value."}}, "run_times": {"this_property": ["The learned potential PET-OMat, first guess at the structure, which DFT may not use (26 atoms): 11 s on 4 vCPUs (Intel Xeon).", "The learned potential PET-OMat, screening and relaxations of candidate slabs, 6 runs: from 85 s (at most 96 atoms, 1 face) to 6.7 min (at most 96 atoms, 12 faces) on 16 vCPUs (AMD EPYC), summing to 17 min.", "r²SCAN+U single point, 22 runs (spin-polarised): from 32 s (26 atoms, 80 k-points) to 37 min (104 atoms, 48 k-points, cell with vacuum) on 16 vCPUs, summing to 2.6 h.", "r²SCAN+U single point, with its SCF unconverged, 3 runs (78 atoms, 64 k-points, spin-polarised, cell with vacuum): 71 min to 2.1 h each on 32 vCPUs, summing to 5.0 h.", "r²SCAN+U single point, with its SCF unconverged, 4 runs (78 atoms, 16 k-points, spin-polarised, cell with vacuum): 65 to 92 min each on 16 vCPUs, summing to 4.9 h.", "r²SCAN+U single point, out of memory, 5 runs (78 atoms, spin-polarised, cell with vacuum): from 3 s (16 k-points) to 31 s (64 k-points) on 32 vCPUs, summing to 79 s.", "r²SCAN+U single point, 4 runs (78 atoms, spin-polarised, cell with vacuum): from 66 min (64 k-points) to 4.1 h (16 k-points) on 32 vCPUs (Intel Xeon), summing to 9.5 h.", "r²SCAN+U single point (78 atoms, 16 k-points, spin-polarised, cell with vacuum): 47 min on 16 vCPUs (AMD EPYC).", "r²SCAN+U relaxation in a fixed cell, 5 runs (spin-polarised): from 77 s (26 atoms, 80 k-points, 7 steps) to 23 min (78 atoms, 36 k-points, cell with vacuum, 14 steps) on 16 vCPUs, summing to 47 min.", "r²SCAN+U single point with band energies, 3 runs (spin-polarised): from 18 s (26 atoms, 3×3×3 k-mesh, bands at 1 k-point) to 13 min (78 atoms, 64 k-points, bands at 20 k-points, cell with vacuum) on 16 vCPUs (AMD EPYC), summing to 14 min.", "HSE06 single point with band energies (26 atoms, 3×3×3 k-mesh, bands at 4 k-points, spin-polarised): 2.1 min on 16 vCPUs (AMD EPYC).", "HSE06 single point, with its SCF unconverged (52 atoms, 9 k-points, spin-polarised, cell with vacuum): 6.1 min on 16 vCPUs (AMD EPYC).", "HSE06 single point (52 atoms, 9 k-points, spin-polarised, cell with vacuum): 5.1 h on 16 vCPUs (Intel Xeon).", "Together these used 699 vCPU-hours.", "These runs were for 9 cuts of its faces together."]}}